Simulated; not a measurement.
{"formula": "SrZn2(AsO4)2", "space_group": "P2_1/c", "property": "band gap", "method": {"name": "HSE06, without phonons or spin–orbit coupling, but for the values that name the coupling", "program": "dft"}, "structure": {"cell": {"a": 8.597, "b": 9.753, "c": 9.278, "beta": 92.06}, "sites": [["Sr", "4e", 0.2487, 0.0834, 0.1149], ["Zn", "4e", 0.0769, 0.6851, 0.0485], ["Zn", "4e", 0.4276, 0.0735, 0.7217], ["As", "4e", 0.0595, 0.0827, 0.7512], ["As", "4e", 0.4503, 0.7033, 0.062], ["O", "4e", 0.0195, 0.0647, 0.312], ["O", "4e", 0.0607, 0.6255, 0.6151], ["O", "4e", 0.0693, 0.2002, 0.6189], ["O", "4e", 0.2382, 0.0664, 0.8324], ["O", "4e", 0.2832, 0.6322, 0.0002], ["O", "4e", 0.4164, 0.2056, 0.5677], ["O", "4e", 0.4283, 0.6331, 0.6186], ["O", "4e", 0.4746, 0.1037, 0.3025]], "relaxed_in": "r²SCAN", "starting_structure": "a measured one from the Crystallography Open Database"}, "values": {"band_gap_eV": 5.08, "gap_type": "direct", "valence_top_at": "Γ", "conduction_bottom_at": "Γ", "least_direct_gap_eV": 5.08, "band_gap_with_spin_orbit_eV": 5.08}, "ground_state": {"method": "r²SCAN", "program": "dft", "energy_above_hull_meV_per_atom": 0, "band_gap_eV": 3.76, "magnetic_order": "none"}, "notes_on_the_results": {"notes": ["Spin–orbit coupling doesn't change the gap in r²SCAN on this structure, and so is taken not to change HSE06's."], "on_the_method": {"known_error": "In our tests on crystals other than halides to which it gave 4 to 6 eV, HSE06 missed 14 measured band gaps by 0.4 eV on average, nearly always too narrow, and 28 edges of absorption by as much, either way."}}, "run_times": {"this_property": ["HSE06 single point with band energies (52 atoms, 8 k-points, bands at 4 k-points): 65 s on 32 vCPUs (AMD EPYC).", "r²SCAN+SOC single point with band energies (52 atoms, 16 k-points, with a search for the band edges over many further k-points): 83 s on 16 vCPUs (AMD EPYC).", "Together these used 57 vCPU-minutes.", "Of these, the runs added for a study of the band edges with spin–orbit coupling (methods run: r²SCAN+SOC) used 22 vCPU-minutes.", "A calculation may also rest on runs that weren't added for it."]}}